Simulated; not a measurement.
{"title": "Selective deposition: the packing of a layer of NMe₃ [trimethylamine] on amorphous Al₂O₃ with 7.2 OH per nm²", "series": [{"series": "Selective deposition: a layer of NMe₃ [trimethylamine] on each surface", "what_changes": "the surface"}, {"series": "Selective deposition: a layer of each inhibitor on amorphous Al₂O₃ with 7.2 OH per nm²", "what_changes": "the inhibitor"}], "layer": "a layer of whole NMe₃ molecules", "equation": "NMe₃ → NMe₃*", "notation": "A star marks what is bound to the surface.", "method": {"slab": "The slab was cut from a glass that the learned potential PET-MAD-S 1.6 quenched from the melt, and that r²SCAN+rVV10 relaxed to zero stress. Its lower part is held, and carries three split water molecules. That potential placed the water, and annealed the slab, and r²SCAN+rVV10 then chose among several forms. For this record DFT relaxed all but the 52 held atoms of the slab's 111 (Al₃₆H₁₄O₆₁), in a periodic cell of 10.36 by 10.70 Å at 90° (1.11 nm²) that is 27.5 Å high.", "dft": "Plane-wave PAW DFT, with a cutoff of 540 eV (around which the plane waves fade out), the Γ point alone, Gaussian smearing of 0.01 eV and a dipole correction. Each gas is one molecule in a box, at the same cutoff. Structures were converged on r²SCAN+rVV10's own forces, nearly always to 0.04 eV/Å, and to 0.1 unless a doubt says otherwise, by our optimiser, in which a learned potential only chooses the next point. Each energy is then a single point with a search for lower electronic states, magnetic ones included. The values in HSE06-D3(BJ), optB88-vdW, rev-vdW-DF2 and ωB97M-V are such single points on r²SCAN+rVV10's structures, and not those methods' own minima or saddles.", "form": "Its form is the adsorbed molecule's, with no further reaction.", "search": "Molecules were added one at a time, from 197 starts in all, which the potential PET-MAD (PET-MAD-S 1.6, learned from r²SCAN without spin), with D3(BJ) added, relaxed and ranked. The molecules could change their sites, and evenly spaced starts were tried too. The best were also annealed from 450 K with a second learned potential. At each listed coverage DFT took a few steps from the best few of each search, and relaxed the lowest. A lower packing may exist."}, "known_errors": ["This method's transition states missed our check against measurements: r²SCAN+rVV10 put 18 of 19, mostly of small molecules on silicon and metals, lower against the gas than experiments do, and was off by 0.38 eV on average (76% of their mean size, or 3.7 decades in a rate at 250 °C), and rev-vdW-DF2 by 0.30 eV (59%). A second check judged r²SCAN+rVV10's mean errors by pass marks that we fixed beforehand. Its measurements are mostly of small molecules, and its desorptions mostly of weakly bound ones, near 200 K. The 55 free-energy barriers to desorption from metals were 22% off, mostly too high, which passes, but is no better than guessing one value for all (rev-vdW-DF2 was 30% off, mostly too low, and misses). Without Au and Ag r²SCAN+rVV10's error is 32%, which would miss. The 31 on bare oxides and graphite were 18% off, which passes (rev-vdW-DF2 was 29% off, and misses). The 20 prefactors of desorption were 1.5 decades off, mostly too high, which only just passes, but is no better than guessing one value for all. The 16 free-energy barriers to a first reaction on metals were 26% off, mostly too low, which misses (rev-vdW-DF2 was 26% off, mostly too low, and misses). The 14 free-energy barriers to a layer's decomposition on metals were 51% off, mostly too high, which misses, and is no better than guessing one value for all (rev-vdW-DF2 was 50% off, and misses). The worst was four times too high, in a perfect layer that left its fragments no free site, and 3 more layers gave no value. The 10 chances that a precursor reacts at a collision were 4.2 decades off, too high in 8, which misses, and is no better than guessing one value for all (rev-vdW-DF2 was 4.0 decades off, too high in 8, and misses). About half of those references are our estimates from the dose that saturates a face, whereas the calculation is for its best site. The 12 chances that H₂ or CH₄ reacts at a collision with a metal were 1.6 decades off, too high in 12, which passes (rev-vdW-DF2 was 1.0 decades off, too high in 10, and passes). The 43 full layers' densities were 27% off, which misses. On metals the outcome was right for 42 of 43 molecules that react on heating, and 18 of 27 that leave whole, which misses. Another 5 of its slowest cases hadn't ended. No rate was checked for a precursor of Mo, Ru or Hf, on a native oxide, or for any precursor on a layer.", "Of 30 random early layers that were searched again, twice as hard and from another seed, 28 (nine on conductors) were compared in r²SCAN+rVV10, as the other two had since been given another form. The full layer's count changed in 10 (36%), by one molecule in seven and by two in three, so its density is rough. At the same coverage the mean energy of adding moved by 0.05 eV on average (4% of its mean size), either way. The first molecule's moved by over 0.1 eV in five, and by 0.69 eV (32%) at most.", "This is one patch of 1.1 nm² of one glass, whose sites differ from each other and from other patches'.", "Every molecule takes one form, that of the first on the clean face, and counts only if it lies about as close to the face as that. Later reactions, such as further bonds to the face or cross-links, are left out, as are the barriers to adding each molecule. The cell holds a whole number of molecules, so the density comes in steps of 0.90 per nm². A real layer has disorder and gaps that so small a cell can't show.", "Energies are electronic ones, extrapolated to no smearing, with no zero-point, thermal or entropy terms and no spin–orbit coupling. They hold for this slab and coverage, and the slab's size wasn't varied for this case.", "These are calculated steps on ideal slabs, and no forecast of whether or where a film grows, even where the methods agree. A rule that we built on such steps called 22 of 50 published cases of selective deposition rightly (44%), where always saying “no selectivity” gets 25.", "The Al₂O₃ slab isn't in its lowest form. The values here count from the slab as it was prepared, unless they say otherwise."], "doubts": ["Some of these results are doubtful; see the notes after them."], "coverages": {"about": "An energy of adding is the equation's, for each molecule that was added since the row before, and is negative where that is favourable. Heights are those of each molecule's top atom above the clean face's four highest heavy atoms. The hidden share and the widest opening (a circle's diameter) are of the molecules' van der Waals spheres, seen from straight above. The spacing is the mean distance to the nearest molecule's foot. Charges are Bader's, for each molecule's largest fragment. All but the energies are r²SCAN+rVV10's.", "in_order": [{"molecules": 0, "per_nm2": 0.0, "protons_on_the_face": {"O–H": 8}, "dipole_e_Å": -0.24, "levels_from_the_vacuum_eV": {"highest_filled": -6.72, "lowest_empty": -2.13}}, {"molecules": 1, "per_nm2": 0.9, "is": "the full layer", "energy_of_adding_eV": {"r²SCAN+rVV10": -1.41, "rev-vdW-DF2": -1.3, "optB88-vdW": -1.47, "HSE06-D3(BJ)": -1.35, "ωB97M-V": -1.5}, "bonds_to_the_face": {"N–Al": {"for_each_molecule": 1.0, "mean_Å": 2.1}}, "heights_Å": [2.6], "spacing_Å": 10.4, "hidden_share": 0.26, "widest_opening_Å": 8.5, "charge_e": 0.02, "protons_on_the_face": {"O–H": 8}, "dipole_e_Å": 0.12, "levels_from_the_vacuum_eV": {"highest_filled": -6.22, "lowest_empty": -1.57}}, {"molecules": 2, "per_nm2": 1.8, "is": "one more than the full layer", "bonds_to_the_face": {"N–Al": {"for_each_molecule": 1.0, "mean_Å": 2.17}}, "heights_Å": [2.4, 2.7], "spacing_Å": 4.7, "hidden_share": 0.49, "widest_opening_Å": 5.3, "charge_e": 0.01, "protons_on_the_face": {"O–H": 8}, "dipole_e_Å": 0.77, "levels_from_the_vacuum_eV": {"highest_filled": -5.17, "lowest_empty": -0.81}}]}, "full_layer": {"criterion": "By our own criterion the layer is full once further molecules would each gain over 0.5 eV less than the first, on average. That is the least limit that we use.", "molecules": 1, "per_nm2": 0.9, "count_by_each_method_among_the_listed_coverages": {"r²SCAN+rVV10": 1, "rev-vdW-DF2": 1, "optB88-vdW": 1, "HSE06-D3(BJ)": 1, "ωB97M-V": 1}}, "values": [{"quantity": "the energy of adding the first molecule", "eV": {"r²SCAN+rVV10": -1.41, "rev-vdW-DF2": -1.3, "optB88-vdW": -1.47, "HSE06-D3(BJ)": -1.35, "ωB97M-V": -1.5}, "agreement": "The slab's 5 methods with dispersion agree on the sign, and span 0.20 eV, or 14% of r²SCAN+rVV10's value."}], "desorption": {"about": "Rates are by transition-state theory, from each named method's energies on r²SCAN+rVV10's structures, with a value for each temperature. The spread is the range of the methods' logarithms. rev-vdW-DF2 and optB88-vdW are close kin, so their agreement shows little. Gases are ideal, with their translation, rigid rotation, symmetry number and spin. Calculated vibrations are r²SCAN+rVV10's harmonic ones, of the whole molecule and of the surface's light atoms that it engages. A small imaginary one counts as real, and any under 50 cm⁻¹ is raised to that. Every site is taken to cover 0.2 nm², to match the calculated one, to ignore its neighbours and to trap each molecule that strikes it while it's empty. Desorption follows from that by detailed balance. “At once” marks a constant over kT/h, about 10¹³ s⁻¹, where this theory fails and no spread is given. Tunnelling, other conformers and a weakly bound molecule's free gliding are left out, so the spread isn't the whole error. These are single steps on an ideal face, and not rates of growth. The rates below, of a molecule alone and from the full layer, both take the vibrations of a lone molecule on the clean face.", "celsius": [150, 250, 350, 450], "log10_per_second_alone": {"r²SCAN+rVV10": [2.5, 5.3, 7.3, 8.6], "rev-vdW-DF2": [3.9, 6.5, 8.2, 9.4], "optB88-vdW": [1.8, 4.8, 6.8, 8.2], "HSE06-D3(BJ)": [3.2, 5.9, 7.8, 9.1], "ωB97M-V": [1.4, 4.5, 6.5, 8.0], "spread": [2.5, 2.0, 1.7, 1.4]}}, "structure": {"about": "The full layer as r²SCAN+rVV10 relaxed it, in Å, without the hydrogens on carbon. The vacuum lies along +z.", "cell_in_the_plane": [[10.36, 0.0], [-0.07, 10.7]], "molecules": ["C 8.13 5.47 18.36; N 6.95 5.56 17.48; C 6.09 4.39 17.78; C 6.19 6.79 17.82"], "atoms_of_the_face_that_they_are_bonded_to": "Al 7.56 5.62 15.47"}, "notes_on_the_results": {"doubts": ["By r²SCAN+rVV10 this form wouldn't be taken up in 100 s at 100 Pa and then stay for a second, between 100 and 300 °C, so the layer may not form.", "The layer that we call full hides 26% of the face, not counting the face's own groups, and has an opening 8.5 Å wide. Molecules in another form might fill that."]}, "run_times": ["search for a layer's packing with the learned potential PET-MAD and D3(BJ), 3 runs (124 to 150 atoms): 384 to 718 s each on 32 vCPUs (Intel Xeon).", "r²SCAN+rVV10 relaxation, with the learned potential PET-MAD choosing the steps, 2 runs (111 atoms): 19 to 94 s each on 16 vCPUs (AMD EPYC, Intel Xeon).", "r²SCAN+rVV10 single point, with a search for lower electronic states, 4 runs (111 to 137 atoms): 43 to 119 s each on 16 vCPUs (AMD EPYC, Intel Xeon).", "anneals by molecular dynamics, and relaxations with a learned potential, and not DFT, 2 runs (124 to 137 atoms): 54 to 146 s each on one shared H100.", "r²SCAN+rVV10 start of a relaxation, with the learned potential PET-MAD choosing the steps, 9 runs (124 to 137 atoms): 28 to 138 s each on 16 vCPUs (AMD EPYC, Intel Xeon).", "r²SCAN+rVV10 relaxation of a molecule in the DFT code, with the learned potential PET-MAD choosing the steps (13 atoms): 50 s on 8 vCPUs (Intel Xeon).", "r²SCAN+rVV10 single point of a molecule in the DFT code, with a search for lower electronic states (13 atoms): 24 s on 8 vCPUs (AMD EPYC).", "rev-vdW-DF2 single point, with a search for lower electronic states, 4 runs (111 to 137 atoms): 27 to 182 s each on 16 vCPUs (AMD EPYC, Intel Xeon).", "optB88-vdW single point, with a search for lower electronic states, 4 runs (111 to 137 atoms): 27 to 185 s each on 16 vCPUs (AMD EPYC, Intel Xeon).", "HSE06-D3(BJ) single point, with a search for lower electronic states (111 atoms): 15 s on one H200.", "ωB97M-V single point, with a search for lower electronic states (111 atoms): 19 s on one H200.", "HSE06-D3(BJ) single point, with a search for lower electronic states, 3 runs (111 to 137 atoms): 14 to 15 s each on one H100.", "ωB97M-V single point, with a search for lower electronic states, 3 runs (111 to 137 atoms): 21 to 23 s each on one H100.", "rev-vdW-DF2 single point of a molecule in the DFT code, with a search for lower electronic states (13 atoms): 60 s on 8 vCPUs (Intel Xeon).", "optB88-vdW single point of a molecule in the DFT code, with a search for lower electronic states (13 atoms): 54 s on 8 vCPUs (Intel Xeon).", "HSE06-D3(BJ) single point of a molecule in the DFT code, with a search for lower electronic states (13 atoms): 68 s on 8 vCPUs (Intel Xeon).", "ωB97M-V single point of a molecule in the DFT code, with a search for lower electronic states (13 atoms): 171 s on 8 vCPUs (Intel Xeon)."]}